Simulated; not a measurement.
{"title": "Dissociative adsorption, on bare monoclinic HfO₂(-111): ZrCp(NMe₂)₃ dissociates at its bond to NMe₂", "sort": "dissociative adsorption", "process": "Steps of this sort occur in chemical vapour and atomic layer deposition. These molecules and this surface are one of many combinations that were calculated for comparison, and need not be a working process.", "equation": "ZrCp(NMe₂)₃ → Zr(C₅H₅)(NMe₂)₂* + NMe₂*", "notation": "A star marks what is bound to the surface. Cp is cyclopentadienyl and NMe₂ is dimethylamido.", "surface": "bare monoclinic HfO₂(-111)", "molecules": ["ZrCp(NMe₂)₃, (cyclopentadienyl)tris(dimethylamido)zirconium"], "series": [{"series": "on several surfaces: ZrCp(NMe₂)₃ dissociates at its bond to NMe₂", "what_changes": "the surface", "here": "bare monoclinic HfO₂(-111)"}, {"series": "on bare monoclinic HfO₂(-111): M(C₅H₅)(NMe₂)₃ dissociates at its bond to NMe₂", "what_changes": "the central atom M", "here": "Zr"}, {"series": "on bare monoclinic HfO₂(-111): a precursor of Zr dissociates at its bond to NMe₂", "what_changes": "the rest of the precursor", "here": "ZrCp(NMe₂)₃"}], "method": {"slab": "The slab was cut from the bulk crystal, with 3 trilayers, of which the lowest is held. Its back is bare and relaxed. The cell has r²SCAN+rVV10's own lattice constants. For this record DFT relaxed all but the 36 held atoms of the slab's 108 (Hf₃₆O₇₂), in a periodic cell of 11.87 by 12.09 Å at 114° (1.31 nm²) that is 27.5 Å high.", "dft": "Plane-wave PAW DFT in our DFT code, with a cutoff of 540 eV (around which the plane waves fade out), the Γ point alone, Gaussian smearing of 0.01 eV and a dipole correction. Each gas is one molecule in a box, at the same cutoff. Structures were converged on r²SCAN+rVV10's own forces, to 0.03 eV/Å unless a doubt says otherwise, by our optimiser, in which a learned potential only chooses the next point. Each energy is then a single point with a search for lower electronic states, magnetic ones included. The values in HSE06-D3(BJ), rev-vdW-DF2, RPBE and ωB97M-V are such single points on r²SCAN+rVV10's structures, and not those methods' own minima or saddles. RPBE has no dispersion term, so can put a state that dispersion binds, as it does a large adsorbed molecule, far too high.", "search": "Paths were searched with the potential PET-MAD (PET-MAD-S 1.6, learned from r²SCAN without spin), with D3(BJ) added. From 16 choices of reacting atoms it relaxed 224 poses with the bonds half made, tried to climb from 39 of them to saddles, and drove the bonds from 20 other starts, and found 11 paths, repeats included. The choices were of these sorts: with the molecule's Zr brought to an O atom bonded to two Hf, and its N to a Hf atom bonded to six O, across the bond between those; with the molecule's Zr brought to an O atom bonded to two Hf, and its N to a Hf atom bonded to six O; with the molecule's Zr brought to an O atom bonded to three Hf, and its N to a Hf atom bonded to six O, across the bond between those; with the molecule's Zr brought to an O atom bonded to three Hf, and its N to a Hf atom bonded to six O; with the molecule's Zr brought to an O atom bonded to four Hf, and its N to a Hf atom bonded to six O; with the molecule's Zr brought to an O atom bonded to four Hf, and its N to a Hf atom bonded to six O, across the bond between those. A second learned potential made 183 further searches for saddles and relaxed 200 poses of the adsorbed gas. 5 of the lowest paths were then tried in DFT. The record gives one that runs downhill from the gas if there is one, and otherwise the lowest, preferring those without side reactions. Each saddle has a negative curvature in DFT, and was followed down on both sides. A lower path, or another reaction altogether, may exist. Any barrier between the gas and the path's start wasn't searched for in DFT.", "zero_point_terms": "They are harmonic, from the vibrations of 20 atoms at and around the reacting bonds, with all the others held. Each is for r²SCAN+rVV10's own states, and needn't suit a method whose value is between others. None is given for a value whose free molecule isn't wholly among those atoms.", "warnings": "The optimiser's points go through the program's interface for dynamics, which can warn of a trajectory's energy whenever the search jumps to an unrelated structure. A real change of electronic state at a given structure shows against its single point, and is then listed as a doubt."}, "known_errors": ["This sort of step missed our check against measurements. Against 2 measured activation energies of water's and methanol's sticking on Si(001), with zero-point terms added, r²SCAN+rVV10 was off by 0.45 eV on average (123% of their mean size), and too low in each. On the same structures the error was 0.27 eV (74%) in HSE06-D3(BJ), 0.33 eV (92%) in rev-vdW-DF2, 0.15 eV (40%) in RPBE. An apparent activation energy of sticking is only a rough measure of the saddle's energy from the gas. No precursor was checked.", "In 97 random steps of this kind, searched with one potential, a second search with twice the tries found a path more than 0.1 eV lower, or one with no barrier, in 16, where barriers averaged 0.9 eV. Three slower ones hadn't ended, and neither search can find a mechanism that wasn't among its routes.", "On our structures, mostly of non-metals, VASP's single points repeated 133 of r²SCAN+rVV10's barriers to 0.008 eV on average (1% of their mean size), and 159 reaction energies to 0.012 eV (1%). A finer k-mesh moved such values by under 0.01 eV on average (under 1%), and by 0.17 eV at most.", "Energies are electronic ones, extrapolated to no smearing, with no zero-point, thermal or entropy terms and no spin–orbit coupling. They hold for this slab and coverage, and the slab's size wasn't varied for this case."], "reacting_bonds": {"site_and_mechanism": "with the molecule's Zr brought to an O atom bonded to two Hf, and its N to a Hf atom bonded to six O", "bonds_to_form": ["Zr109–O107", "N121–Hf92"], "bonds_to_break": ["Zr109–N121"]}, "outcome": "Two saddles were found on the path.", "values": [{"quantity": "barrier", "definition": "The energy of saddle 1 less that of the path's start. It's the path's largest rise from a minimum to a later saddle.", "eV": {"rev-vdW-DF2": 0.3, "RPBE": 0.41, "ωB97M-V": 0.22}, "zero_point_term_to_add_eV": {"r²SCAN+rVV10": -0.04}}, {"quantity": "saddle's energy from the gas", "definition": "The energy of saddle 1 less that of the reactants apart. It's negative where the saddle lies below the gas's level.", "eV": {"r²SCAN+rVV10": -2.65, "HSE06-D3(BJ)": -2.8, "rev-vdW-DF2": -1.88, "RPBE": 1.68, "ωB97M-V": -2.94}, "agreement": "The slab's 4 methods with dispersion agree on the sign, and span 1.06 eV, or 40% of r²SCAN+rVV10's value. RPBE, without dispersion, has the opposite sign to r²SCAN+rVV10."}, {"quantity": "reverse barrier", "definition": "The energy of saddle 1 less that of intermediate 2. It's the largest such rise on the way back from the path's end. In ωB97M-V, another of the path's saddles or minima gives a larger value, which is the one given.", "eV": {"r²SCAN+rVV10": 1.06, "HSE06-D3(BJ)": 1.18, "rev-vdW-DF2": 1.08, "RPBE": 1.16, "ωB97M-V": 1.12}, "agreement": "The slab's 4 methods with dispersion span 0.12 eV, or 11% of r²SCAN+rVV10's value.", "zero_point_term_to_add_eV": {"r²SCAN+rVV10": -0.06}}, {"quantity": "largest rise", "definition": "Each method's own largest rise from one state to a later one, between the reactants and the products, among the states that it calculated. In r²SCAN+rVV10 it's from the path's start to saddle 1.", "eV": {"rev-vdW-DF2": 0.3, "RPBE": 1.68, "ωB97M-V": 0.22}, "zero_point_term_to_add_eV": {"r²SCAN+rVV10": -0.04}}, {"quantity": "adsorption energy", "definition": "The energy of the path's start less that of the reactants apart. It's negative where the gas binds, before it reacts. Only places near the reacting sites were searched.", "eV": {"r²SCAN+rVV10": -2.91, "HSE06-D3(BJ)": -3.05, "rev-vdW-DF2": -2.19, "RPBE": 1.27, "ωB97M-V": -3.16}, "agreement": "The slab's 4 methods with dispersion agree on the sign, and span 0.97 eV, or 33% of r²SCAN+rVV10's value. RPBE, without dispersion, has the opposite sign to r²SCAN+rVV10."}, {"quantity": "reaction energy", "definition": "The energy of the path's end less that of the reactants apart. It's negative where the step releases energy. The product is the minimum in which this path ends, and may not be the lowest.", "eV": {"r²SCAN+rVV10": -3.69, "HSE06-D3(BJ)": -3.97, "rev-vdW-DF2": -2.92, "RPBE": 0.63, "ωB97M-V": -4.06}, "agreement": "The slab's 4 methods with dispersion agree on the sign, and span 1.14 eV, or 31% of r²SCAN+rVV10's value. RPBE, without dispersion, has the opposite sign to r²SCAN+rVV10."}], "notes": ["Where two minima follow each other on the path, the saddle between them wasn't located. They can differ in conformation or in bonding.", "A separate search over sites and conformers found no product of this equation alone that lies more than 0.05 eV below this path's.", "The first path began above the adsorbed complex, and had its top at -2.07 eV from the reactants apart in r²SCAN+rVV10. So the potential also drove the step's bonds from that complex, and DFT tried the lowest of those paths. This record gives the second path. The first's last energy is -3.44 eV.", "No rate is given, since the barrier or the vibrations that were calculated don't support one."], "states": {"about": "All of these are r²SCAN+rVV10's, unless a key names another method. An atom's number is its place in the cell, and a bonded neighbour is any atom within about 1.3 times the sum of the covalent radii, which at a saddle can be a mere contact. Energies count from the surface before the step, with any arriving gas far away. An imaginary wavenumber is from DFT's curvature along a direction that the optimiser's model gave, so its size is a lower limit. A slab's gap and edges are those of the whole thin slab at its k-points, surface states and underside included, so they aren't the material's own. Where a molecule has no bound empty level, its LUMO is a state of its box. The dipole is the whole cell's, and is positive where its positive end is on top.", "in_order": [{"state": "the surface before the step", "is": "a minimum", "bonded_neighbours_Å": {"Hf92": "O71 2.00, O104 2.07, O85 2.10, O95 2.15, O102 2.23, O80 2.23", "O107": "Hf83 1.97, Hf97 1.97"}, "bader_charges_e": {"Hf92": 2.69, "O107": -1.25}, "gap_eV": {"r²SCAN+rVV10": 4.56, "HSE06-D3(BJ)": 5.67}, "band_edges_from_the_vacuum_eV": {"r²SCAN+rVV10": {"highest_filled": -6.86, "lowest_empty": -2.3}, "HSE06-D3(BJ)": {"highest_filled": -7.54, "lowest_empty": -1.87}}, "dipole_e_Å": 0.0}, {"state": "the arriving gas", "is": "a molecule of ZrC₁₁H₂₃N₃", "lengths_Å": {"Zr109–N121": 2.06}, "bonded_neighbours_Å": {"Zr109": "N139 2.06, N121 2.06, N130 2.07, C113 2.54, C114 2.56, C112 2.57, C111 2.59, C110 2.59", "N121": "C122 1.44, C120 1.46, Zr109 2.06"}, "bader_charges_e": {"Zr109": 2.31, "N121": -1.24}, "homo_lumo_gap_eV": {"r²SCAN+rVV10": 3.54, "HSE06-D3(BJ)": 4.41}}, {"state": "the path's start", "is": "a minimum", "energy_eV": -2.91, "lengths_Å": {"Zr109–O107": 3.19, "N121–Hf92": 4.12, "Zr109–N121": 2.26}, "bonded_neighbours_Å": {"Hf92": "O71 1.99, O104 2.08, O85 2.09, O95 2.14, O80 2.21, O102 2.25", "O107": "Hf83 1.97, Hf97 2.04", "Zr109": "O100 2.13, N139 2.22, N121 2.26, N130 2.35, H125 2.26, C111 2.59, C112 2.60, C110 2.62, C120 2.63, C114 2.63, C113 2.65", "N121": "C122 1.47, C120 1.47, Zr109 2.26, Hf90 2.42"}, "bader_charges_e": {"Hf92": 2.69, "O107": -1.29, "Zr109": 2.36, "N121": -1.24, "sum over the atoms from the gas": 0.08}, "gap_eV": {"r²SCAN+rVV10": 3.5, "HSE06-D3(BJ)": 4.48}, "dipole_e_Å": 0.85, "other_bonds_since_the_reactants": "Hf90–N121, Hf93–N130, Hf97–N139, O100–Zr109 and Zr109–H125 formed"}, {"state": "saddle 1", "is": "a saddle", "energy_eV": -2.65, "lengths_Å": {"Zr109–O107": 2.07, "N121–Hf92": 3.97, "Zr109–N121": 3.15}, "angles_deg": {"N121–Zr109–O107": 126, "Zr109–N121–Hf92": 152}, "imaginary_wavenumber_per_cm": 64, "bonded_neighbours_Å": {"Hf92": "O71 1.99, O85 2.09, O104 2.10, O95 2.12, O80 2.21, O102 2.24", "O107": "Zr109 2.07, Hf83 2.15, Hf97 2.33", "Zr109": "O107 2.07, O100 2.12, N139 2.27, N130 2.38, C111 2.60, C112 2.62, C110 2.63, C114 2.66, C113 2.68", "N121": "C122 1.46, C120 1.46, Hf90 2.18"}, "bader_charges_e": {"Hf92": 2.69, "O107": -1.3, "Zr109": 2.44, "N121": -1.22, "sum over the atoms from the gas": 0.03}, "gap_eV": {"r²SCAN+rVV10": 2.49, "HSE06-D3(BJ)": 3.41}, "dipole_e_Å": 0.63, "other_bonds_since_the_reactants": "Hf88–H133, Hf90–N121, Hf93–N130, Hf97–N139 and O100–Zr109 formed"}, {"state": "intermediate 1", "is": "a minimum", "energy_eV": -3.34, "lengths_Å": {"Zr109–O107": 1.96, "N121–Hf92": 3.69, "Zr109–N121": 4.11}, "other_bonds_since_the_reactants": "Hf90–N121, Hf93–N130, Hf97–N139 and O100–Zr109 formed, and Hf90–O100 parted"}, {"state": "intermediate 2", "is": "a minimum", "energy_eV": -3.71, "lengths_Å": {"Zr109–O107": 2.01, "N121–Hf92": 3.33, "Zr109–N121": 4.77}, "bonded_neighbours_Å": {"Hf92": "O71 1.99, O85 2.06, O104 2.08, O95 2.15, O80 2.19, O102 2.25", "O107": "Zr109 2.01, Hf83 2.02, Hf97 2.21", "Zr109": "O107 2.01, O100 2.24, O86 2.46, N130 2.27, N139 2.29, C112 2.55, C111 2.56, C110 2.58, C113 2.58, C114 2.60", "N121": "C122 1.45, C120 1.45, Hf90 2.11"}, "bader_charges_e": {"Hf92": 2.69, "O107": -1.28, "Zr109": 2.41, "N121": -1.25, "sum over the atoms from the gas": 0.1}, "gap_eV": {"r²SCAN+rVV10": 2.79, "HSE06-D3(BJ)": 3.76}, "dipole_e_Å": 0.56, "other_bonds_since_the_reactants": "O86–Zr109, Hf90–N121, Hf93–N130, Hf97–N139 and O100–Zr109 formed, and Hf90–O100 parted"}, {"state": "saddle 2", "is": "a saddle", "energy_eV": -3.66, "lengths_Å": {"Zr109–O107": 2.02, "N121–Hf92": 2.77, "Zr109–N121": 5.22}, "angles_deg": {"N121–Zr109–O107": 107, "Zr109–N121–Hf92": 142}, "imaginary_wavenumber_per_cm": 42, "bonded_neighbours_Å": {"Hf92": "O71 2.02, O85 2.06, O104 2.08, O95 2.19, O80 2.22, O102 2.27, N121 2.77", "O107": "Zr109 2.02, Hf83 2.02, Hf97 2.21", "Zr109": "O107 2.02, O100 2.22, O86 2.45, N130 2.28, N139 2.29, C112 2.55, C111 2.56, C110 2.57, C113 2.58, C114 2.59", "N121": "C120 1.46, C122 1.46, Hf90 2.22, Hf92 2.77"}, "bader_charges_e": {"Hf92": 2.68, "O107": -1.29, "Zr109": 2.42, "N121": -1.27, "sum over the atoms from the gas": 0.07}, "gap_eV": {"r²SCAN+rVV10": 3.05, "HSE06-D3(BJ)": 4.03}, "dipole_e_Å": 0.6, "other_bonds_since_the_reactants": "O86–Zr109, Hf90–N121, Hf93–N130, Hf97–N139 and O100–Zr109 formed, and Hf90–O100 parted"}, {"state": "the path's end", "is": "a minimum", "energy_eV": -3.69, "lengths_Å": {"Zr109–O107": 2.02, "N121–Hf92": 2.44, "Zr109–N121": 5.49}, "bonded_neighbours_Å": {"Hf92": "O71 2.06, O85 2.08, O104 2.09, O95 2.19, O80 2.26, O102 2.27, N121 2.44", "O107": "Zr109 2.02, Hf83 2.03, Hf97 2.21", "Zr109": "O107 2.02, O100 2.24, O86 2.45, N130 2.28, N139 2.28, C112 2.55, C111 2.56, C110 2.57, C113 2.57, C114 2.58", "N121": "C120 1.46, C122 1.47, Hf90 2.41, Hf92 2.44"}, "bader_charges_e": {"Hf92": 2.69, "O107": -1.29, "Zr109": 2.42, "N121": -1.25, "sum over the atoms from the gas": 0.06}, "gap_eV": {"r²SCAN+rVV10": 3.29, "HSE06-D3(BJ)": 4.3}, "dipole_e_Å": 0.62, "other_bonds_since_the_reactants": "O86–Zr109, Hf90–N121, Hf93–N130, Hf97–N139 and O100–Zr109 formed, and Hf90–O100 parted"}]}, "structures": {"about": "Positions in Å of the reacting groups and the atoms that hold them, with the vacuum along +z. The slab is periodic in its plane, so two bonded atoms may be printed a cell apart. The minima and saddles are r²SCAN+rVV10's.", "the path's start": "O71 5.17 10.23 11.63; O80 3.10 11.04 12.82; Hf83 2.05 9.14 13.29; O85 7.12 11.15 13.61; O86 0.86 7.47 13.44; Hf88 1.99 5.69 13.27; Hf90 8.27 9.37 13.59; Hf92 5.11 10.56 13.59; Hf93 -1.10 6.86 13.75; O95 6.31 8.81 13.79; Hf97 -0.50 10.96 13.95; O100 -1.60 8.93 14.45; O102 4.53 12.64 14.24; O104 3.91 9.04 14.33; O107 1.01 9.88 14.79; Zr109 -1.49 9.02 16.58; C110 -0.59 8.00 18.83; C111 -1.99 7.91 18.87; C112 -2.51 9.22 18.97; C113 -1.42 10.11 18.99; C114 -0.23 9.36 18.87; H115 0.10 7.18 18.79; H116 -2.56 6.99 18.86; H117 -3.55 9.49 19.07; H118 -1.48 11.18 19.10; H119 0.77 9.76 18.84; C120 7.99 7.95 16.39; N121 8.21 9.35 16.01; C122 7.10 10.13 16.56; H123 7.64 7.85 17.43; H124 7.29 7.41 15.74; H125 8.90 7.32 16.30; H126 7.09 10.14 17.65; H127 6.15 9.69 16.24; H128 7.13 11.17 16.21; C129 0.95 7.04 16.26; N130 -0.50 6.96 16.07; C131 -0.93 5.72 16.74; H132 1.34 7.99 15.91; H133 1.46 6.21 15.74; H134 1.24 6.91 17.31; H135 -2.00 5.56 16.67; H136 -0.64 5.70 17.80; H137 -0.42 4.86 16.28; C138 -2.14 12.01 16.60; N139 -0.98 11.16 16.25; C140 0.21 11.76 16.86; H141 -1.87 13.07 16.50; H142 -2.97 11.85 15.93; H143 -2.50 11.85 17.62; H144 1.09 11.14 16.68; H145 0.09 11.91 17.94; H146 0.40 12.74 16.42", "saddle 1": "O71 5.16 10.24 11.63; O80 3.08 11.02 12.84; Hf83 2.08 9.08 13.29; O85 7.11 11.15 13.59; O86 0.86 7.46 13.33; Hf88 2.00 5.67 13.26; Hf90 8.26 9.36 13.67; Hf92 5.11 10.56 13.59; Hf93 -1.08 6.83 13.69; O95 6.29 8.81 13.73; Hf97 -0.59 11.00 13.88; O100 -1.52 8.90 14.42; O102 4.53 12.63 14.23; O104 3.89 9.03 14.36; O107 0.92 9.64 15.01; Zr109 -0.59 9.09 16.32; C110 0.32 8.03 18.55; C111 -1.09 8.05 18.65; C112 -1.49 9.40 18.75; C113 -0.33 10.20 18.74; C114 0.79 9.36 18.58; H115 0.93 7.15 18.51; H116 -1.74 7.19 18.67; H117 -2.51 9.76 18.85; H118 -0.32 11.26 18.86; H119 1.82 9.68 18.53; C120 8.26 8.16 16.50; N121 8.19 9.47 15.85; C122 7.11 10.21 16.47; H123 8.25 8.27 17.60; H124 7.44 7.49 16.22; H125 9.17 7.61 16.22; H126 7.25 10.30 17.55; H127 6.13 9.71 16.33; H128 7.03 11.22 16.06; C129 1.28 6.50 15.95; N130 -0.14 6.79 15.88; C131 -0.77 5.72 16.67; H132 1.90 7.29 15.52; H133 1.51 5.51 15.51; H134 1.64 6.37 16.98; H135 -1.85 5.80 16.68; H136 -0.40 5.70 17.70; H137 -0.51 4.74 16.24; C138 -1.87 12.05 16.69; N139 -0.70 11.35 16.14; C140 0.48 12.12 16.53; H141 -1.82 13.12 16.47; H142 -2.79 11.66 16.27; H143 -1.93 11.93 17.78; H144 1.40 11.61 16.22; H145 0.53 12.27 17.61; H146 0.46 13.12 16.08", "saddle 2": "O71 5.13 10.29 11.58; O80 3.10 10.98 12.84; Hf83 2.16 9.07 13.23; O85 7.06 11.20 13.27; O86 1.00 7.45 14.09; Hf88 1.98 5.66 13.35; Hf90 8.06 9.38 13.57; Hf92 5.14 10.52 13.58; Hf93 -1.17 6.82 13.81; O95 6.22 8.66 13.20; Hf97 -0.59 10.89 13.92; O100 -1.37 8.88 14.49; O102 4.54 12.62 14.20; O104 3.98 8.96 14.33; O107 1.23 9.97 14.78; Zr109 0.23 8.73 16.03; C110 1.77 7.37 17.57; C111 0.73 7.86 18.38; C112 0.85 9.27 18.45; C113 1.98 9.64 17.69; C114 2.55 8.47 17.15; H115 1.96 6.34 17.32; H116 -0.03 7.27 18.87; H117 0.20 9.93 18.99; H118 2.34 10.64 17.52; H119 3.39 8.45 16.48; C120 6.78 8.73 16.41; N121 7.03 9.83 15.48; C122 6.68 11.04 16.22; H123 7.33 8.87 17.35; H124 5.71 8.68 16.69; H125 7.05 7.76 15.99; H126 7.25 11.12 17.16; H127 5.62 11.00 16.54; H128 6.85 11.95 15.66; C129 -0.47 5.48 16.61; N130 -0.92 6.76 16.08; C131 -2.18 7.10 16.76; H132 0.46 5.15 16.15; H133 -1.23 4.71 16.42; H134 -0.33 5.51 17.70; H135 -2.52 8.10 16.49; H136 -2.07 7.06 17.86; H137 -2.98 6.40 16.49; C138 -2.04 10.90 16.82; N139 -0.72 10.81 16.22; C140 0.07 11.92 16.76; H141 -2.49 11.88 16.63; H142 -2.71 10.14 16.41; H143 -2.00 10.76 17.92; H144 1.07 11.94 16.33; H145 0.16 11.86 17.86; H146 -0.43 12.87 16.54", "the path's end": "O71 5.14 10.28 11.60; O80 3.09 10.98 12.86; Hf83 2.15 9.07 13.23; O85 7.08 11.21 13.24; O86 0.97 7.46 14.09; Hf88 1.97 5.66 13.35; Hf90 8.08 9.39 13.52; Hf92 5.16 10.51 13.65; Hf93 -1.19 6.83 13.79; O95 6.24 8.65 13.25; Hf97 -0.59 10.91 13.91; O100 -1.42 8.90 14.46; O102 4.54 12.63 14.21; O104 3.97 8.94 14.33; O107 1.20 9.96 14.79; Zr109 0.17 8.74 16.02; C110 1.67 7.35 17.58; C111 0.63 7.87 18.38; C112 0.78 9.28 18.44; C113 1.93 9.62 17.68; C114 2.47 8.43 17.15; H115 1.83 6.31 17.34; H116 -0.15 7.31 18.87; H117 0.15 9.96 18.98; H118 2.31 10.61 17.51; H119 3.31 8.38 16.48; C120 6.40 8.85 16.36; N121 6.72 9.94 15.44; C122 6.65 11.15 16.28; H123 7.09 8.85 17.22; H124 5.39 8.97 16.79; H125 6.49 7.87 15.90; H126 7.27 11.05 17.18; H127 5.62 11.29 16.65; H128 6.95 12.05 15.75; C129 -0.61 5.52 16.63; N130 -1.02 6.80 16.08; C131 -2.30 7.15 16.71; H132 0.32 5.16 16.18; H133 -1.38 4.75 16.44; H134 -0.48 5.56 17.72; H135 -2.63 8.15 16.43; H136 -2.23 7.11 17.81; H137 -3.10 6.46 16.41; C138 -2.12 10.91 16.74; N139 -0.77 10.81 16.20; C140 0.00 11.91 16.78; H141 -2.54 11.90 16.55; H142 -2.79 10.18 16.27; H143 -2.15 10.74 17.82; H144 1.01 11.93 16.37; H145 0.06 11.85 17.87; H146 -0.48 12.87 16.54"}, "run_times": ["search for the step's paths with the learned potential PET-MAD and D3(BJ) (146 atoms): 8,875 s on 16 vCPUs (AMD EPYC).", "first guesses at the step's saddles with the learned potential PET-MAD and D3(BJ) (146 atoms): 835 s on 16 vCPUs (AMD EPYC).", "searches for saddles and their ends with a learned potential, and not DFT, 3 runs (146 atoms): 38 to 334 s each on one shared H100.", "turning groups about their bonds, with no energies: 4 s on 4 vCPUs (AMD EPYC).", "relaxations with a learned potential, and not DFT, 2 runs (146 atoms): 52 to 57 s each on one shared H100.", "checks of the proposed structures with the learned potential PET-MAD and D3(BJ), 2 runs (146 atoms): 73 to 360 s each on 8 vCPUs (AMD EPYC, Intel Xeon).", "r²SCAN+rVV10 relaxation in our DFT code, with the learned potential PET-MAD choosing the steps, 9 runs (108 to 146 atoms): 40 to 397 s each on 16 vCPUs (AMD EPYC, Intel Xeon).", "r²SCAN+rVV10 single point in our DFT code, with a search for lower electronic states, 18 runs (108 to 146 atoms): 84 to 412 s each on 16 vCPUs (AMD EPYC, AMD EPYC 9755, Intel Xeon).", "r²SCAN+rVV10 relaxation of a molecule in our DFT code, with the learned potential PET-MAD choosing the steps (38 atoms): 38 s on 16 vCPUs (AMD EPYC).", "r²SCAN+rVV10 single point of a molecule in our DFT code, with a search for lower electronic states (38 atoms): 39 s on 16 vCPUs (AMD EPYC).", "r²SCAN+rVV10 search for saddles and their ends in our DFT code, with the learned potential PET-MAD choosing the steps, 2 runs (146 atoms): 1,864 to 2,184 s each on 16 vCPUs (AMD EPYC, AMD EPYC 9755).", "search for the lowest product with the learned potential PET-MAD and D3(BJ) (146 atoms): 719 s on 16 vCPUs (Intel Xeon).", "rev-vdW-DF2 single point of a molecule in our DFT code, with a search for lower electronic states (38 atoms): 43 s on 16 vCPUs (Intel Xeon).", "RPBE single point of a molecule in our DFT code, with a search for lower electronic states (38 atoms): 23 s on 16 vCPUs (Intel Xeon).", "HSE06-D3(BJ) single point of a molecule in our DFT code, with a search for lower electronic states (38 atoms): 10 s on one H200.", "ωB97M-V single point of a molecule in our DFT code, with a search for lower electronic states (38 atoms): 20 s on one H200.", "rev-vdW-DF2 single point in our DFT code, with a search for lower electronic states (108 atoms): 39 s on 16 vCPUs (AMD EPYC).", "RPBE single point in our DFT code, with a search for lower electronic states (108 atoms): 36 s on 16 vCPUs (AMD EPYC).", "HSE06-D3(BJ) single point in our DFT code, with a search for lower electronic states (108 atoms): 21 s on one H200.", "ωB97M-V single point in our DFT code, with a search for lower electronic states (108 atoms): 51 s on one H200.", "rev-vdW-DF2 single points on 4 structures in our DFT code, with a search for lower electronic states (146 atoms): 261 s on 16 vCPUs (AMD EPYC).", "RPBE single points on 4 structures in our DFT code, with a search for lower electronic states (146 atoms): 184 s on 16 vCPUs (AMD EPYC).", "HSE06-D3(BJ) single points on 4 structures in our DFT code, with a search for lower electronic states (146 atoms): 124 s on one H100.", "ωB97M-V single points on 4 structures in our DFT code, with a search for lower electronic states (146 atoms): 219 s on one H100.", "r²SCAN+rVV10 force constants by finite differences in our DFT code, 13 runs (38 to 146 atoms): 513 to 3,902 s each on 16 vCPUs (AMD EPYC, AMD EPYC 9755, Intel Xeon).", "search for paths from the adsorbed complex with the learned potential PET-MAD and D3(BJ) (146 atoms): 4,772 s on 8 vCPUs (AMD EPYC 9755).", "r²SCAN+rVV10 search for a saddle in our DFT code, with the learned potential PET-MAD choosing the steps (146 atoms): 534 s on 16 vCPUs (AMD EPYC 9755).", "rev-vdW-DF2 single points on 5 structures in our DFT code, with a search for lower electronic states (146 atoms): 464 s on 16 vCPUs (Intel Xeon 6975P-C).", "RPBE single points on 5 structures in our DFT code, with a search for lower electronic states (146 atoms): 545 s on 16 vCPUs (AMD EPYC 9755).", "HSE06-D3(BJ) single points on 5 structures in our DFT code, with a search for lower electronic states (146 atoms): 140 s on one H100.", "ωB97M-V single points on 5 structures in our DFT code, with a search for lower electronic states (146 atoms): 257 s on one H100."]}